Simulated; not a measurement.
{"formula": "Al2O3", "crystal": "Al2O3", "space_group": "R-3c", "property": "how much a point defect lowers the lattice thermal conductivity", "of": {"defect": "Sc on Al's site", "site": "12c (0, 0, 0.1482)", "charge": -1, "unpaired_electrons": 1, "guest's_distance_from_that_site_in_r²SCAN_Å": 0.17, "masses_amu": {"Sc": 45.0, "Al": 27.0}, "1e20_per_cm3_as_percent_of_the_atoms": 0.085}, "series": ["Defects on Al's site in Al2O3, at a charge of −1, as scatterers of heat", "Sc on Al's site in Al2O3, at each charge, as a scatterer of heat", "Sc on Al's site in different crystals, at a charge of −1, as a scatterer of heat"], "method": {"programs": "VASP 6.6.1 for the forces, phono3py 4.13 for three-phonon scattering and the Boltzmann equation, FourPhonon 1.3 for four-phonon scattering, and our own scripts for the sum over the three lowest branches, isotope scattering (by Tamura's formula), relaxations, force constants and T-matrix", "steps": ["The defect's spin and starting structure were taken from a separate search of ours in VASP, among several structures. By that search's energies in r²SCAN, set against HSE06's band edges, this is its stable charge for Fermi levels from 7.78 to 8.11 eV above the valence-band top, in a gap of 8.11 eV.", "It was relaxed in r²SCAN in supercells of 80 and 160 sites, and from r²SCAN's structure in HSE06 and in PBEsol in 80, each at that method's own lattice constants, in a uniform background charge, with its spin held. Its distances and stretching constants are given for the large supercell in r²SCAN, and for the small one in the other two. ", "In each of those, force constants were calculated for the guest and its first neighbours, and for any far-moved or spin-bearing atoms and their neighbours, by moves of ±0.02 Å, with symmetry used for equivalent atoms. In r²SCAN's small supercell that was done for the nearest 11 atoms, out to about the second neighbours, and every method takes the outer ones' part from there. HSE06 and PBEsol take the change from the small supercell to the large one from r²SCAN. Further out, to about 8 Å, the change in the force constants comes from the defect's strain and the pure crystal's third-order constants.", "Each phonon's rate of scattering is the T-matrix's, which holds to all orders for one defect in an endless crystal (after Mingo and others, 2010). It's averaged over the defect's orientations, multiplied by the concentration, and added to the phonon's other rates. A rate that is given for a frequency is a weighted mean over the phonons within about 12% of it, each scaled to it as the fourth power (or within about 20% and as the square, for the pure crystal's). So near a sharp resonance it can be far from the rate at that very frequency. Mass and bonds interfere, so their separate parts don't add up to the whole. A resonance here is a frequency at which one scattering channel's phase shift rises through an odd multiple of π/2, where that channel scatters as strongly as it can. It may be sharp or very broad, and is counted only if the shift goes on by at least 0.1π before it falls back. The shifts are found with the crystal's spectrum smoothed over about 0.2% of its highest frequency, so a resonance that needs a sharper feature of that spectrum, such as a flat band's edge, isn't counted. In 200 tests on coarser grids of frequencies and wavevectors, 96% gave the same result within 3%. In the others the lowest resonance moved by up to 60%, or was found on only one grid.", "The pure crystal was relaxed in each method, at 0 K and with no thermal expansion. HSE06's was relaxed in r²SCAN with the hybrid's change in the forces and stress added, as found in a supercell of 80 atoms.", "Its harmonic force constants come from moving each atom by ±0.02 Å, in r²SCAN in a supercell of 160 atoms. HSE06's and PBEsol's are those, plus the method's own difference from r²SCAN in 80 atoms. Each supercell has one k-point, away from Γ, and a cutoff of 420 eV. The dipoles' long-range part has VASP's Born charges in PBEsol, and the electronic permittivity in r²SCAN from our DFT code. It's multiplied by 1.01 in HSE06 and 0.92 in PBEsol, as fitted to their distant force constants.", "Its third- and fourth-order constants were fitted to the forces in small, randomly shaken supercells, in r²SCAN and in PBEsol. HSE06 has no fit of its own. It takes r²SCAN's, with the third order multiplied by 0.99, the ratio of the two methods' cubic forces in one shaken supercell.", "The conductivity is the lattice's alone, with three-phonon, four-phonon and natural isotope scattering, and is a mean over directions unless one is named. Relaxation times were summed over a mesh of 2,535 wavevectors, except in the three lowest branches, which our own script summed over 6,000 distinct ones that crowd towards Γ. There the three- and four-phonon rates are interpolated, with the three-phonon ones near Γ calculated on meshes two and four times as fine. For longer waves than were calculated, both are taken to fall as the square of the frequency. What the full solution of the Boltzmann equation adds to the relaxation times' result was taken from a mesh of 441 wavevectors, and the tunnelling between branches was added."], "known_error": "This method missed our pass mark against measurements at 300 K. For 11 impurities that give few free carriers, r²SCAN's added thermal resistivity is typically off by a factor of 1.6, either way, where the mark was 1.5. The worst three are off by 2.5 to 3, and the conductivity itself typically by 22%. Of 21 pairs of their samples that differ clearly, 15 are in the right order. A twelfth impurity gave no result. No oxide is in that check. It's much worse for dopants that give free carriers. For five in Si, 3C-SiC and GaN, the measured added resistivity is typically four times r²SCAN's, and can be far more, probably because the carriers' own scattering is left out. So these values aren't those of a crystal with that many free carriers. The change in the force constants is cut off beyond the nearest atoms, in every method alike. Against r²SCAN's own forces for a frozen sound wave, on ten dopants, that put the bonds' part of the scattering off by about 10% in the middle of the acoustic band, and by a typical factor of 1.5 (2.7 at worst) at the lowest frequencies tested, either way. Against published calculations of 12 defects, r²SCAN's added resistivity is within 40% for nine. For three shallow dopants it's about two to four times smaller than theirs, which we haven't explained."}, "results": {"r²SCAN": {"mean_conductivity_at_300_K_without_free_carriers_W_per_m_K": {"pure": 38.8, "1e17 per cm³": 38.8, "1e18 per cm³": 38.7, "1e19 per cm³": 38.0, "1e20 per cm³": 32.9, "1e21 per cm³": 20.5}, "defects_per_cm3_that_lower_it_by": {"a tenth": 5.6e+19, "half": "over 1e21"}, "with_1e20_defects_per_cm3": {"fall_at_300_K_percent": 15, "added_thermal_resistivity_at_300_K_m_K_per_kW": 4.7, "conductivity_at_300_K_with_part_of_the_scattering_W_per_m_K": {"the change of mass alone": 37.4, "the change of the bonds alone": 34.6}, "other_conductivities_W_per_m_K": {"across c, at 300 K": {"pure": 38.9, "with_defects": 33.1}, "along c, at 300 K": {"pure": 38.7, "with_defects": 32.3}, "at 200 K": {"pure": 76.0, "with_defects": 58.2}, "at 400 K": {"pure": 26.5, "with_defects": 23.6}, "at 600 K": {"pure": 16.7, "with_defects": 15.6}, "with boundaries that limit free paths to 20 nm, at 300 K": {"pure": 13.3, "with_defects": 11.5}, "with boundaries that limit free paths to 100 nm, at 300 K": {"pure": 22.5, "with_defects": 18.6}, "with boundaries that limit free paths to 1000 nm, at 300 K": {"pure": 32.2, "with_defects": 26.6}}, "below_which_half_of_the_heat_is_carried_by_relaxation_times_at_300_K": {"frequency_THz": {"pure": 5.1}, "free_path_nm": {"pure": 53}}, "mean_scattering_rates_of_phonons_at_300_K_per_ns": {"2 THz": {"by_the_defects": 0.34, "by_their_mass_alone": 0.034, "by_their_bonds_alone": 0.29, "in_the_pure_crystal": 33}, "3 THz": {"by_the_defects": 1.9, "by_their_mass_alone": 0.2, "by_their_bonds_alone": 1.4, "in_the_pure_crystal": 75}, "4 THz": {"by_the_defects": 7.8, "by_their_mass_alone": 0.79, "by_their_bonds_alone": 4.4, "in_the_pure_crystal": 130}, "6 THz": {"by_the_defects": 150, "by_their_mass_alone": 9.8, "by_their_bonds_alone": 45, "in_the_pure_crystal": 260}, "8 THz": {"by_the_defects": 100, "by_their_mass_alone": 39, "by_their_bonds_alone": 100, "in_the_pure_crystal": 360}, "12 THz": {"by_the_defects": 130, "by_their_mass_alone": 24, "by_their_bonds_alone": 130, "in_the_pure_crystal": 350}}}, "lowest_resonance": {"frequency_THz": 5.8}, "the_guest's_neighbours": [{"to": "3 O", "distance_Å": 2.04, "stretching_constant_eV_per_Å2": 8.6}, {"to": "3 O", "distance_Å": 2.2, "stretching_constant_eV_per_Å2": 5.4}], "Al's_neighbours_in_the_pure_crystal": [{"to": "3 O", "distance_Å": 1.85, "stretching_constant_eV_per_Å2": 6.7}, {"to": "3 O", "distance_Å": 1.97, "stretching_constant_eV_per_Å2": 1.5}], "principal_stiffnesses_against_moving_that_atom_alone_eV_per_Å2": {"Sc": [13.6, 24.0, 24.0], "Al in the pure crystal": [20.3, 23.0, 23.0]}}, "PBEsol": {"mean_conductivity_at_300_K_without_free_carriers_W_per_m_K": {"pure": 35.9, "1e17 per cm³": 35.9, "1e18 per cm³": 35.8, "1e19 per cm³": 35.2, "1e20 per cm³": 30.8, "1e21 per cm³": 19.5}, "defects_per_cm3_that_lower_it_by": {"a tenth": 6.2e+19, "half": "over 1e21"}, "with_1e20_defects_per_cm3": {"fall_at_300_K_percent": 14, "added_thermal_resistivity_at_300_K_m_K_per_kW": 4.6, "conductivity_at_300_K_with_part_of_the_scattering_W_per_m_K": {"the change of mass alone": 34.6, "the change of the bonds alone": 32.3}, "other_conductivities_W_per_m_K": {"across c, at 300 K": {"pure": 36.1, "with_defects": 31.2}, "along c, at 300 K": {"pure": 35.5, "with_defects": 30.1}, "at 200 K": {"pure": 69.5, "with_defects": 54.1}, "at 400 K": {"pure": 24.7, "with_defects": 22.1}, "at 600 K": {"pure": 15.6, "with_defects": 14.6}, "with boundaries that limit free paths to 20 nm, at 300 K": {"pure": 12.7, "with_defects": 11.1}, "with boundaries that limit free paths to 100 nm, at 300 K": {"pure": 21.2, "with_defects": 17.8}, "with boundaries that limit free paths to 1000 nm, at 300 K": {"pure": 29.9, "with_defects": 25.1}}, "below_which_half_of_the_heat_is_carried_by_relaxation_times_at_300_K": {"frequency_THz": {"pure": 5.0}, "free_path_nm": {"pure": 49}}, "mean_scattering_rates_of_phonons_at_300_K_per_ns": {"2 THz": {"by_the_defects": 0.39, "by_their_mass_alone": 0.038, "by_their_bonds_alone": 0.33, "in_the_pure_crystal": 36}, "3 THz": {"by_the_defects": 2.2, "by_their_mass_alone": 0.23, "by_their_bonds_alone": 1.6, "in_the_pure_crystal": 81}, "4 THz": {"by_the_defects": 9.6, "by_their_mass_alone": 0.93, "by_their_bonds_alone": 5.3, "in_the_pure_crystal": 140}, "6 THz": {"by_the_defects": 140, "by_their_mass_alone": 13, "by_their_bonds_alone": 59, "in_the_pure_crystal": 280}, "8 THz": {"by_the_defects": 100, "by_their_mass_alone": 39, "by_their_bonds_alone": 95, "in_the_pure_crystal": 360}, "12 THz": {"by_the_defects": 130, "by_their_mass_alone": 22, "by_their_bonds_alone": 120, "in_the_pure_crystal": 380}}}, "lowest_resonance": {"frequency_THz": 5.7}, "the_guest's_neighbours": [{"to": "3 O", "distance_Å": 2.02, "stretching_constant_eV_per_Å2": 8.6}, {"to": "3 O", "distance_Å": 2.19, "stretching_constant_eV_per_Å2": 4.7}], "Al's_neighbours_in_the_pure_crystal": [{"to": "3 O", "distance_Å": 1.86, "stretching_constant_eV_per_Å2": 6.4}, {"to": "3 O", "distance_Å": 1.97, "stretching_constant_eV_per_Å2": 1.6}], "principal_stiffnesses_against_moving_that_atom_alone_eV_per_Å2": {"Sc": [12.9, 23.2, 23.2], "Al in the pure crystal": [19.0, 21.7, 21.7]}}}, "agreement": "At 300 K, 1e20 of these defects per cm³ lower the mean conductivity by 15% in r²SCAN and 14% in PBEsol. So the methods agree closely on the added resistivity, whose largest value is 1.01 times the smallest. Beside that of the Al that it replaces, the guest's mean stiffness is 7% lower in r²SCAN and 5% lower in PBEsol. In r²SCAN and PBEsol the change of the bonds alone scatters more than that of mass. The lowest resonance is at 5.8 THz in r²SCAN and 5.7 THz in PBEsol.", "structure": {"host": {"cell_in_Å": {"r²SCAN": {"a": 4.754, "c": 12.98}, "HSE06": {"a": 4.751, "c": 12.973}, "PBEsol": {"a": 4.773, "c": 13.008}}, "sites_in_r²SCAN": [["Al", "12c", 0.0, 0.0, 0.1482], ["O", "18e", 0.3063, 0.0, 0.25]], "starting_structure": "a measured one from the Crystallography Open Database"}, "the_guest's_place_in_r²SCAN_as_fractions_of_the_cell": [0.0, 0.0, 0.135], "nearby_atoms_in_r²SCAN_in_Å_from_the_guest_with_x_along_a_and_y_in_the_plane_of_a_and_b": [["Sc", 0.0, 0.0, 0.0], ["O", 1.06, 1.59, -0.7], ["O", -1.91, 0.13, -0.7], ["O", 0.84, -1.72, -0.7], ["O", 1.55, 0.04, 1.56], ["O", -0.81, 1.32, 1.56], ["O", -0.74, -1.36, 1.56], ["Al", 0.0, 0.0, 2.74], ["Al", -2.41, 1.38, 0.66], ["Al", 0.01, -2.77, 0.66], ["Al", 2.4, 1.4, 0.66]]}, "notes": {"on all the methods": ["These values are for this defect alone, spread at random, with no clusters or precipitates. The higher concentrations may be far more than the crystal can dissolve.", "A charged defect comes with free carriers or with other defects that balance its charge, and their own scattering is left out, as is any heat that carriers conduct. For a shallow dopant, the free carriers can scatter more than the dopant does.", "The charge's pull on the ions is included only within the supercell. In 16 tests in r²SCAN, carrying it on to 11 Å by Coulomb's law typically raised the added resistivity by about 10% (from −4 to +21%), so it's probably a little low here, unless other charges screen that pull. The rates at the lowest frequencies typically rose by half, and at most nearly threefold, while some others fell. In 56 more tests it moved the lowest resonance by over 10% in about a tenth, and at most by a factor of two.", "Scattering by the defect's spin, or by its hopping between equivalent distortions, is left out.", "Spin–orbit coupling is left out.", "In r²SCAN, the added resistivity at 1e20 per cm³ changes by 0.3% without the finest mesh of wavevectors, by relaxation times, and by 1.4% if the second neighbours' own force constants come from the strain alone.", "One of the pure crystal's shear moduli can be found from its long waves in two ways, which elasticity requires to agree. As speeds of sound, they differ by 7% in r²SCAN, probably from errors in the supercell's most distant force constants. ", "The pure crystal's own force constants and scattering rates were calculated once beforehand, in 304 core-hours, which the runs below leave out.", "VASP prints its BRMIX warning once in a charged cell's first, rough run, since that starts from neutral atoms' density. That one is harmless."], "on PBEsol": ["Its highest filled level lies only 0.34 eV below the lowest empty one of that spin. The force constants are sensitive to that gap, and phonons may also scatter by exciting the electrons, which is left out."]}, "run_times": ["r²SCAN relaxation in VASP (80 atoms): 736 s on 16 vCPUs (AMD EPYC).", "r²SCAN force constants in VASP, 2 runs (80 atoms): 1,032 to 2,885 s each on 16 vCPUs (AMD EPYC, Intel Xeon).", "the change in the force constants, and the supercell's stability, 4 runs: 1 to 3 s each on 4 vCPUs (AMD EPYC, Intel Xeon).", "r²SCAN relaxation in VASP (160 atoms): 802 s on 32 vCPUs (Intel Xeon).", "r²SCAN force constants in VASP, 3 runs (160 atoms): 1,309 to 1,817 s each on 32 vCPUs (AMD EPYC).", "the T-matrix, and the Boltzmann equation in phono3py, 3 runs: 175 to 201 s each on 16 vCPUs (AMD EPYC, Intel Xeon).", "the scattering's phase shifts, for any resonances, 3 runs: 64 to 89 s each on 16 vCPUs (AMD EPYC, Intel Xeon).", "HSE06 relaxation in VASP, 3 runs (80 atoms): 1,717 to 5,161 s each on 16 vCPUs (AMD EPYC).", "HSE06 single point, with the orbitals' phases, in VASP (80 atoms): 1,539 s on 16 vCPUs (AMD EPYC).", "HSE06 force constants in VASP, 7 runs (80 atoms): 6,457 to 28,960 s each on 16 vCPUs (AMD EPYC, Intel Xeon).", "PBEsol relaxation in VASP (80 atoms): 532 s on 16 vCPUs (AMD EPYC).", "PBEsol force constants in VASP (80 atoms): 1,290 s on 16 vCPUs (Intel Xeon)."]}